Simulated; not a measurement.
{"material": "amorphous SiO₂/largely crystalline HfO₂ with an oxide layer of 75% Na and 25% Ga", "family": "dipole layers between amorphous silica and largely crystalline hafnia", "design": {"dopant": "Ga", "codopant": "Na", "share": 75}, "added_cations_1e14_per_cm2": {"Ga": 1.81, "Na": 5.44}, "method": "Learned potentials made this structure. NEP89 quenched the two films, and PET-MAD relaxed them, and then, with every mass set to 25 u, melted the middle of the stack at 5000 K, held it at 3200 K for 4.5 ps, cooled it to 1400 K in 9 ps and then to 100 K, and relaxed it. r²SCAN at 500 eV (PAW, Γ point, dipole correction) then relaxed it for up to 12 steps, towards 0.12 eV/Å. Atoms tagged 0 stayed where the potentials put them, and those tagged 2 moved as one body. The undoped stacks' and crystalline oxides' values were calculated beforehand in the DFT code, with the same PAW files. A threshold shift is the vacuum step of a blank, which is the same stack with a layer of HfO₂, less this stack's.", "check_against_measurements": "This method missed its check: for six elements, differences between mean shifts were 0.32 V off, where 0.25 was allowed and predicting no change gives 0.44. That supports a large change's direction, and not its size. The other quantities are unchecked. No measured shift was compared for Ga. No measured shift was compared for Na.", "limits": "There is no silicon channel, gate metal or fixed charge, and the layer was put at the interface by hand. The potentials have no explicit long-range electrostatics. PET-MAD's energies favour large dipoles more than r²SCAN's do, so it probably exaggerates differences between layers. The slab's free faces can set its gap. The melt's height is fixed by an assumed volume for each oxide, which the added thickness mostly repeats.", "note": "This is one small glass. Its step scatters from glass to glass by 0.6 to 1.2 V, depending on the layer, so only the mean of many is a prediction. A state's shares are as the DFT code divides it among the atoms, and another division would give other shares.", "zero_of_the_shifts": "The blank only adds HfO₂ to HfO₂, which should shift nothing, yet its vacuum step lies 0.26 ± 0.05 V from that of the stack with no layer, for an unknown cause. So the zero of these shifts is unsure by about that much, and those from the blank were mostly more negative than the measured ones.", "threshold_shift_of_all_cells_V": {"mean": -1.174, "standard_error": 0.081, "cells": 125, "mean_from_the_stack_with_no_layer": -0.91}, "r2SCAN": {"vacuum_step_hafnia_less_silica_eV": -0.589, "slab_gap_eV": 3.868, "highest_filled_state_shares": {"O": 0.95, "Si": 0.0, "Hf": 0.05, "Na": 0.0, "Ga": 0.0}, "lowest_empty_state_shares": {"O": 0.46, "Si": 0.01, "Hf": 0.39, "Na": 0.09, "Ga": 0.04}, "threshold_shift_V": -0.806, "largest_force_left_eV_per_angstrom": 0.695, "dopants": {"Ga": {"effective_coordination_number": 3.85, "oxygen_bond_angstrom": 1.852, "share_of_its_oxygens_on_Si": 0.62, "share_of_its_oxygens_on_Hf": 0.5}, "Na": {"effective_coordination_number": 5.06, "oxygen_bond_angstrom": 2.462, "share_of_its_oxygens_on_Si": 0.72, "share_of_its_oxygens_on_Hf": 0.41}}, "Si_O_Si_bridges": 42, "oxygens_on_one_Si": 12, "O_O_bonds": 0}, "structure_from_the_learned_potentials": {"cell_angstrom": [10.5, 10.5, 28.0], "elements": "O O Si O Si O O O O O Si Si O O O O O O O Si O O Si O O O O O Si O O O O Si O Si O Si O O Si O O O Si O O O Si O Si Si Si Si Si O O O O O O O O O Si Si Si Si O Si O Si O O O Hf O O O O O O O Hf Hf O O O O O Hf Hf O O O O O O Hf Hf O O Hf O Hf O O Hf Hf O Hf Hf O O Hf O Hf O O Hf O O O O O O Hf O Hf O O Hf O O O Hf O Hf Hf O O Hf Hf O Na O O Na Ga O Na Na Na O O Na O Ga", "tags": "11101100100001111100010011001010101110101001101101000000001100000111111121221212111222211121221111211111122112211222122221212222112211121122211211111111111111", "positions_angstrom": [[1.954, 2.157, 13.052], [10.171, 4.661, 9.482], [1.29, 0.679, 9.221], [2.556, 7.418, 8.633], [9.314, 1.557, 12.244], [5.366, 0.553, 13.226], [2.048, 0.667, 7.806], [3.734, 3.728, 5.872], [1.31, 9.633, 9.723], [0.396, 8.59, 7.588], [4.088, 7.032, 8.283], [5.14, 9.681, 6.754], [4.251, 5.845, 7.195], [0.116, 0.501, 12.145], [6.398, 9.041, 10.147], [4.969, 5.01, 14.458], [0.337, 7.236, 9.881], [10.462, 4.956, 14.459], [7.866, 5.01, 7.483], [4.957, 4.532, 6.557], [5.914, 10.472, 7.955], [8.259, 10.476, 9.15], [1.022, 4.642, 8.446], [4.654, 8.32, 7.493], [6.355, 2.984, 13.302], [7.683, 8.415, 12.602], [7.579, 8.41, 7.784], [7.849, 2.363, 8.223], [6.659, 1.426, 13.67], [9.134, 9.117, 5.712], [9.726, 2.771, 13.184], [1.551, 3.405, 7.534], [6.886, 4.522, 9.767], [1.189, 8.236, 8.936], [5.027, 8.613, 12.266], [0.366, 5.756, 10.692], [6.727, 6.745, 11.078], [7.139, 3.821, 8.303], [1.332, 5.713, 12.086], [9.204, 5.132, 5.34], [1.251, 5.675, 13.726], [6.347, 9.361, 5.678], [3.873, 10.435, 6.08], [1.93, 5.077, 9.72], [6.46, 8.293, 11.582], [7.524, 7.031, 5.597], [5.17, 4.775, 11.772], [10.373, 1.363, 8.828], [2.306, 0.413, 6.222], [1.978, 1.41, 10.514], [7.704, 5.474, 5.935], [7.001, 9.549, 8.778], [0.225, 5.644, 5.728], [2.143, 3.384, 5.992], [7.676, 8.526, 6.158], [5.615, 3.677, 7.774], [6.231, 4.824, 5.528], [2.024, 1.841, 5.489], [4.795, 6.363, 9.574], [8.808, 2.028, 10.76], [0.423, 7.21, 5.272], [0.58, 5.734, 7.322], [1.295, 9.807, 5.557], [1.266, 4.502, 5.163], [0.193, 8.676, 5.997], [5.841, 5.54, 10.5], [5.938, 4.547, 13.249], [8.821, 1.479, 9.251], [7.2, 5.518, 13.492], [4.307, 9.788, 13.231], [2.851, 10.253, 12.524], [1.748, 0.895, 12.092], [9.192, 6.816, 21.002], [3.752, 3.093, 18.598], [7.443, 9.568, 22.776], [5.695, 8.28, 22.396], [3.896, 2.551, 15.704], [2.197, 4.296, 20.812], [0.504, 5.429, 19.118], [3.947, 1.886, 22.834], [2.27, 8.159, 17.272], [2.294, 0.585, 17.275], [3.792, 5.552, 19.192], [9.199, 3.037, 22.4], [0.444, 0.452, 21.301], [5.701, 4.288, 20.815], [0.448, 1.886, 22.829], [8.906, 2.607, 17.512], [0.452, 10.404, 19.03], [9.061, 0.031, 17.088], [9.193, 8.28, 22.394], [9.099, 9.213, 18.604], [3.94, 9.57, 22.77], [7.444, 7.128, 22.822], [0.23, 1.166, 15.34], [1.183, 3.181, 16.632], [3.995, 0.303, 19.197], [5.438, 5.813, 17.16], [7.444, 5.697, 21.296], [7.42, 1.278, 17.184], [7.347, 8.257, 18.507], [9.427, 6.016, 11.531], [5.822, 9.435, 18.785], [0.479, 2.804, 18.982], [2.381, 9.585, 18.653], [3.942, 7.13, 22.822], [3.944, 4.325, 22.768], [1.962, 4.081, 18.505], [0.273, 1.442, 17.356], [0.44, 9.571, 22.766], [3.943, 5.699, 21.296], [10.238, 6.682, 15.96], [7.454, 5.018, 19.144], [7.449, 1.884, 22.837], [3.945, 0.452, 21.308], [0.446, 4.327, 22.763], [0.736, 2.904, 14.519], [5.698, 9.538, 20.817], [2.195, 6.818, 20.998], [5.699, 3.034, 22.402], [2.197, 1.566, 21.014], [5.634, 0.122, 17.152], [5.694, 6.812, 21.006], [10.061, 8.001, 17.432], [2.192, 9.542, 20.812], [9.197, 4.291, 20.812], [2.198, 3.038, 22.398], [5.698, 1.563, 21.02], [4.146, 1.57, 17.355], [7.127, 1.333, 15.208], [9.195, 1.567, 21.016], [7.446, 0.449, 21.309], [9.258, 5.283, 16.94], [8.993, 7.377, 14.651], [2.331, 4.474, 14.047], [2.194, 8.282, 22.391], [4.189, 8.282, 18.868], [5.58, 4.424, 18.64], [0.444, 5.701, 21.29], [7.449, 4.324, 22.77], [9.189, 9.542, 20.815], [9.329, 4.274, 18.635], [3.728, 6.775, 17.613], [0.445, 7.131, 22.818], [2.843, 3.93, 11.597], [1.366, 7.032, 14.583], [6.09, 2.778, 17.627], [8.581, 6.473, 9.354], [8.529, 6.724, 12.955], [7.428, 0.339, 19.154], [8.928, 9.835, 14.56], [7.495, 4.649, 15.711], [2.021, 9.247, 15.254], [4.116, 9.119, 14.644], [7.979, 0.832, 12.867], [5.582, 7.348, 14.553], [2.688, 5.229, 16.795], [3.563, 4.284, 15.401]]}, "structure_after_r2SCAN": {"cell_angstrom": [10.5, 10.5, 28.0], "elements": "O O Si O Si O O O O O Si Si O O O O O O O Si O O Si O O O O O Si O O O O Si O Si O Si O O Si O O O Si O O O Si O Si Si Si Si Si O O O O O O O O O Si Si Si Si O Si O Si O O O Hf O O O O O O O Hf Hf O O O O O Hf Hf O O O O O O Hf Hf O O Hf O Hf O O Hf Hf O Hf Hf O O Hf O Hf O O Hf O O O O O O Hf O Hf O O Hf O O O Hf O Hf Hf O O Hf Hf O Na O O Na Ga O Na Na Na O O Na O Ga", "tags": "11101100100001111100010011001010101110101001101101000000001100000111111121221212111222211121221111211111122112211222122221212222112211121122211211111111111111", "positions_angstrom": [[1.916, 1.824, 13.043], [10.204, 4.653, 9.497], [1.234, 0.686, 9.166], [2.556, 7.418, 8.633], [9.256, 1.447, 12.114], [5.247, 0.515, 12.836], [2.048, 0.667, 7.806], [3.734, 3.728, 5.872], [1.263, 9.65, 9.697], [0.396, 8.59, 7.588], [4.088, 7.032, 8.283], [5.14, 9.681, 6.754], [4.251, 5.845, 7.195], [0.027, 0.381, 11.928], [6.478, 9.07, 10.188], [4.912, 4.776, 14.317], [0.342, 7.221, 9.87], [10.578, 4.758, 14.342], [7.866, 5.01, 7.483], [4.957, 4.532, 6.557], [5.914, 10.472, 7.955], [8.28, 10.458, 9.095], [1.022, 4.642, 8.446], [4.654, 8.32, 7.493], [6.409, 2.869, 13.082], [7.737, 8.326, 12.652], [7.579, 8.41, 7.784], [7.849, 2.363, 8.223], [6.569, 1.285, 13.391], [9.134, 9.117, 5.712], [9.659, 2.648, 13.064], [1.551, 3.405, 7.534], [6.907, 4.513, 9.758], [1.189, 8.236, 8.936], [5.032, 8.488, 12.196], [0.324, 5.752, 10.674], [6.806, 6.738, 11.005], [7.139, 3.821, 8.303], [1.362, 5.558, 11.942], [9.204, 5.132, 5.34], [1.353, 5.418, 13.563], [6.347, 9.361, 5.678], [3.873, 10.435, 6.08], [2.039, 5.05, 9.594], [6.534, 8.246, 11.59], [7.524, 7.031, 5.597], [5.216, 4.795, 11.748], [10.344, 1.364, 8.707], [2.306, 0.413, 6.222], [1.901, 1.461, 10.43], [7.704, 5.474, 5.935], [7.001, 9.549, 8.778], [0.225, 5.644, 5.728], [2.143, 3.384, 5.992], [7.676, 8.526, 6.158], [5.615, 3.677, 7.774], [6.231, 4.824, 5.528], [2.024, 1.841, 5.489], [4.838, 6.379, 9.559], [8.793, 2.046, 10.669], [0.423, 7.21, 5.272], [0.58, 5.734, 7.322], [1.295, 9.807, 5.557], [1.266, 4.502, 5.163], [0.193, 8.676, 5.997], [5.878, 5.548, 10.48], [6.022, 4.432, 13.201], [8.816, 1.46, 9.188], [7.213, 5.46, 13.508], [4.203, 9.757, 12.966], [2.788, 10.057, 12.126], [1.664, 0.733, 11.918], [8.884, 6.344, 20.667], [3.451, 2.645, 18.31], [7.135, 9.097, 22.441], [5.388, 7.808, 22.061], [3.722, 2.215, 15.449], [1.889, 3.824, 20.477], [0.262, 5.013, 18.842], [3.639, 1.414, 22.5], [1.786, 7.56, 16.938], [1.995, 0.075, 16.921], [3.488, 5.093, 18.888], [8.891, 2.566, 22.065], [0.136, -0.02, 20.967], [5.393, 3.816, 20.48], [0.14, 1.414, 22.494], [8.622, 2.198, 17.204], [0.142, 10.015, 18.721], [8.782, -0.408, 16.77], [8.886, 7.809, 22.06], [8.736, 8.802, 18.31], [3.632, 9.098, 22.435], [7.136, 6.657, 22.488], [-0.029, 0.861, 15.049], [1.001, 2.721, 16.442], [3.658, -0.147, 18.864], [5.08, 5.346, 16.862], [7.136, 5.225, 20.961], [7.142, 0.878, 16.871], [6.972, 7.85, 17.952], [9.433, 6.014, 11.537], [5.489, 9.036, 18.424], [0.153, 2.385, 18.704], [2.016, 9.138, 18.318], [3.634, 6.659, 22.487], [3.637, 3.854, 22.433], [1.668, 3.617, 18.254], [-0.052, 1.026, 17.067], [0.132, 9.1, 22.432], [3.635, 5.228, 20.961], [10.579, 6.362, 15.975], [7.156, 4.621, 18.772], [7.141, 1.412, 22.502], [3.637, -0.02, 20.973], [0.138, 3.855, 22.428], [0.666, 2.646, 14.38], [5.39, 9.067, 20.482], [1.887, 6.347, 20.663], [5.391, 2.563, 22.068], [1.89, 1.095, 20.679], [5.347, -0.278, 16.825], [5.386, 6.341, 20.671], [9.779, 7.499, 17.428], [1.884, 9.07, 20.477], [8.889, 3.82, 20.478], [1.89, 2.566, 22.063], [5.39, 1.091, 20.686], [3.842, 1.132, 17.048], [6.871, 1.004, 14.931], [8.887, 1.095, 20.681], [7.138, -0.022, 20.974], [9.286, 4.977, 16.68], [9.321, 7.201, 14.644], [2.39, 4.16, 13.743], [1.886, 7.811, 22.056], [3.829, 7.891, 18.418], [5.292, 3.937, 18.354], [0.136, 5.23, 20.955], [7.141, 3.853, 22.436], [8.881, 9.07, 20.481], [9.052, 3.89, 18.268], [3.406, 6.29, 17.342], [0.137, 6.659, 22.483], [2.85, 3.777, 11.371], [1.681, 6.758, 14.389], [5.77, 2.246, 17.483], [8.582, 6.477, 9.363], [8.599, 6.626, 13.031], [7.116, -0.135, 18.836], [8.775, 9.61, 14.347], [7.286, 6.164, 16.002], [1.733, 9.092, 14.833], [3.86, 9.214, 14.4], [7.906, 0.682, 12.636], [4.211, 6.888, 13.881], [2.295, 4.832, 16.475], [3.517, 3.954, 15.182]]}, "run_times": ["melt and quench of 2 cells with the learned potential PET-MAD, 64 runs (158 atoms): 2,685 to 6,241 s each on 4 vCPUs (AMD EPYC, Intel Xeon).", "r²SCAN relaxation, 125 runs (158 atoms): 138 to 780 s each on 16 vCPUs (AMD EPYC, Intel Xeon).", "HSE06 single point, 4 runs (158 atoms): 514 to 1,085 s each on 16 vCPUs (AMD EPYC, Intel Xeon)."]}